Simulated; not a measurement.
{"material": "amorphous SiO₂/largely crystalline HfO₂ with an oxide layer of 75% Y and 25% Ge", "family": "dipole layers between amorphous silica and largely crystalline hafnia", "design": {"dopant": "Y", "codopant": "Ge", "share": 25}, "added_cations_1e14_per_cm2": {"Ge": 1.81, "Y": 5.44}, "method": "Learned potentials made this structure. NEP89 quenched the two films, and PET-MAD relaxed them, and then, with every mass set to 25 u, melted the middle of the stack at 5000 K, held it at 3200 K for 4.5 ps, cooled it to 1400 K in 9 ps and then to 100 K, and relaxed it. r²SCAN at 500 eV (PAW, Γ point, dipole correction) then relaxed it for up to 12 steps, towards 0.12 eV/Å. Atoms tagged 0 stayed where the potentials put them, and those tagged 2 moved as one body. The undoped stacks' and crystalline oxides' values were calculated beforehand in the DFT code, with the same PAW files. A threshold shift is the vacuum step of a blank, which is the same stack with a layer of HfO₂, less this stack's.", "check_against_measurements": "This method missed its check: for six elements, differences between mean shifts were 0.32 V off, where 0.25 was allowed and predicting no change gives 0.44. That supports a large change's direction, and not its size. The other quantities are unchecked. No measured shift was compared for Ge. Measured with Y alone, in other stacks: −0.14 V for 0.1 nm of its oxide, and −0.22 V for 0.7 nm (Zheng et al., IEEE Transactions on Electron Devices, 2022).", "limits": "There is no silicon channel, gate metal or fixed charge, and the layer was put at the interface by hand. The potentials have no explicit long-range electrostatics. PET-MAD's energies favour large dipoles more than r²SCAN's do, so it probably exaggerates differences between layers. The slab's free faces can set its gap. The melt's height is fixed by an assumed volume for each oxide, which the added thickness mostly repeats.", "note": "This is one small glass. Its step scatters from glass to glass by 0.6 to 1.2 V, depending on the layer, so only the mean of many is a prediction. A state's shares are as the DFT code divides it among the atoms, and another division would give other shares.", "zero_of_the_shifts": "The blank only adds HfO₂ to HfO₂, which should shift nothing, yet its vacuum step lies 0.26 ± 0.05 V from that of the stack with no layer, for an unknown cause. So the zero of these shifts is unsure by about that much, and those from the blank were mostly more negative than the measured ones.", "threshold_shift_of_all_cells_V": {"mean": -0.322, "standard_error": 0.075, "cells": 128, "mean_from_the_stack_with_no_layer": -0.057}, "r2SCAN": {"vacuum_step_hafnia_less_silica_eV": 0.315, "slab_gap_eV": 3.827, "highest_filled_state_shares": {"O": 0.95, "Si": 0.0, "Hf": 0.04, "Ge": 0.0, "Y": 0.0}, "lowest_empty_state_shares": {"O": 0.72, "Si": 0.22, "Hf": 0.01, "Ge": 0.01, "Y": 0.05}, "threshold_shift_V": -1.331, "largest_force_left_eV_per_angstrom": 0.105, "dopants": {"Ge": {"effective_coordination_number": 3.95, "oxygen_bond_angstrom": 1.757, "share_of_its_oxygens_on_Si": 0.12, "share_of_its_oxygens_on_Hf": 0.38}, "Y": {"effective_coordination_number": 4.76, "oxygen_bond_angstrom": 2.253, "share_of_its_oxygens_on_Si": 0.3, "share_of_its_oxygens_on_Hf": 0.57}}, "Si_O_Si_bridges": 45, "oxygens_on_one_Si": 6, "O_O_bonds": 0}, "structure_from_the_learned_potentials": {"cell_angstrom": [10.5, 10.5, 29.0], "elements": "O Si O O O Si Si Si Si O O Si O O O O Si O O O O O O Si O Si O O O O O Si O O O O Si O O Si O O Si O Si Si O O O Si Si Si Si O Si Si O Si O O O Si Si O O O O O O O O O O Hf O O O Hf Hf Hf O O O Hf O O O O Hf Hf Hf Hf O Hf Hf O O O O O Hf Hf O O O Hf Hf Hf O O O O O O O Hf O O O O O O O Hf O O Hf Hf Hf O O Hf O O O O Hf O O O O O O Hf O O O O O Ge O O O O Y O Y Y Y O Ge Y Y O O", "tags": "100111011111110000011000110101110111101010111000010100011101000001110001222211122121211111112122112221212221222211121112211212122111221122112212111111111111111111111", "positions_angstrom": [[5.499, 7.697, 11.881], [4.524, 10.298, 5.684], [1.972, 4.996, 6.23], [3.4, 0.192, 9.569], [4.614, 3.922, 10.423], [4.452, 3.124, 11.783], [3.104, 3.962, 6.8], [9.908, 6.12, 11.691], [5.82, 9.27, 12.333], [9.747, 7.05, 10.397], [7.253, 6.104, 14.97], [0.817, 9.347, 11.474], [4.485, 10.163, 11.958], [10.343, 2.742, 9.771], [4.598, 0.019, 7.322], [3.506, 0.895, 5.021], [0.924, 6.164, 6.695], [7.426, 4.479, 6.077], [9.435, 8.549, 8.394], [1.067, 5.834, 12.0], [7.122, 9.672, 11.486], [1.912, 10.171, 6.626], [0.801, 6.593, 8.264], [9.848, 1.529, 6.028], [1.022, 8.776, 9.957], [3.384, 4.937, 14.168], [3.828, 8.836, 5.46], [8.318, 1.336, 12.105], [4.62, 3.964, 6.133], [3.276, 6.547, 13.5], [5.09, 6.248, 9.515], [0.052, 7.712, 9.184], [3.237, 8.404, 7.979], [7.95, 3.58, 13.289], [4.774, 5.0, 14.964], [3.147, 7.216, 10.957], [3.307, 0.408, 11.158], [7.57, 10.186, 7.277], [6.8, 4.169, 17.99], [2.565, 8.672, 6.504], [9.797, 9.731, 11.806], [9.697, 3.078, 6.435], [7.442, 2.733, 12.055], [3.585, 4.042, 12.778], [4.693, 7.457, 10.476], [2.15, 1.126, 5.904], [9.974, 0.565, 7.342], [9.91, 5.659, 6.311], [6.497, 2.114, 6.664], [4.765, 4.74, 9.068], [7.138, 0.727, 6.094], [8.482, 10.489, 11.23], [8.919, 4.444, 6.783], [8.658, 4.427, 8.402], [4.135, 9.626, 8.607], [9.067, 3.701, 9.816], [5.089, 8.785, 9.608], [2.255, 6.958, 12.3], [6.092, 4.233, 8.279], [1.802, 0.103, 11.634], [2.488, 2.455, 6.8], [8.942, 10.105, 8.16], [6.124, 3.7, 6.736], [1.508, 7.546, 6.021], [8.492, 1.073, 5.249], [7.659, 3.217, 10.506], [8.662, 0.209, 9.641], [9.622, 4.653, 11.091], [3.309, 4.565, 8.266], [6.03, 0.002, 5.148], [0.724, 1.404, 5.171], [5.822, 2.456, 12.241], [3.624, 2.708, 22.161], [5.374, 3.825, 22.442], [0.127, 5.235, 21.96], [5.367, 5.196, 23.911], [1.862, 4.018, 20.354], [7.314, 0.259, 19.899], [7.247, 5.14, 19.75], [7.126, 1.242, 23.552], [7.124, 10.485, 21.97], [1.813, 1.314, 20.195], [1.873, 10.446, 23.924], [5.225, 2.804, 18.347], [7.121, 7.959, 22.153], [5.424, 9.358, 20.277], [1.908, 9.296, 20.271], [5.914, 1.969, 16.713], [2.135, 8.005, 18.528], [3.592, 0.214, 19.859], [10.461, 5.274, 19.768], [1.874, 2.682, 18.629], [3.612, 5.236, 21.961], [9.419, 2.211, 14.361], [8.877, 3.824, 22.445], [8.87, 5.199, 23.912], [1.979, 4.66, 14.751], [5.361, 4.333, 20.251], [8.879, 10.446, 23.922], [5.374, 10.447, 23.925], [5.371, 9.077, 22.452], [3.446, 5.295, 19.86], [3.621, 10.484, 21.968], [2.048, 9.994, 16.045], [0.126, 2.709, 22.163], [3.617, 6.487, 23.546], [1.874, 3.826, 22.449], [0.14, 0.095, 19.759], [0.126, 10.486, 21.964], [0.12, 7.96, 22.156], [5.378, 2.389, 23.972], [1.866, 7.639, 23.976], [8.835, 4.035, 20.299], [4.038, 6.919, 18.848], [5.694, 1.452, 19.769], [3.625, 1.24, 23.552], [8.537, 8.64, 15.256], [1.741, 7.183, 16.806], [6.885, 6.934, 18.752], [1.877, 2.389, 23.979], [5.372, 7.636, 23.974], [8.866, 6.561, 20.293], [0.32, 2.482, 12.99], [7.119, 6.489, 23.541], [0.08, 8.942, 18.271], [7.117, 5.235, 21.956], [5.432, 8.336, 18.435], [8.872, 9.077, 22.448], [0.126, 1.238, 23.552], [9.79, 6.322, 17.985], [3.526, 4.065, 18.301], [8.777, 7.84, 18.804], [7.128, 2.71, 22.158], [8.867, 7.639, 23.973], [7.272, 9.596, 18.167], [0.642, 1.043, 18.029], [1.87, 9.077, 22.449], [3.619, 7.96, 22.162], [3.644, 9.391, 18.342], [7.637, 1.475, 14.861], [1.871, 5.197, 23.923], [8.875, 2.39, 23.979], [8.891, 9.249, 20.33], [0.12, 6.491, 23.546], [0.414, 4.028, 18.28], [5.51, 8.438, 16.443], [3.584, 1.542, 18.369], [9.287, 3.682, 15.651], [10.281, 6.651, 15.048], [8.674, 7.007, 14.551], [1.833, 2.614, 16.448], [5.993, 9.216, 13.913], [10.297, 0.662, 15.358], [3.309, 2.01, 11.431], [0.343, 8.662, 15.933], [1.354, 8.277, 12.592], [6.871, 10.277, 15.865], [0.545, 5.005, 16.333], [1.142, 3.332, 11.442], [1.676, 6.482, 19.758], [1.248, 0.998, 16.329], [7.028, 3.675, 15.698], [5.365, 7.176, 14.784], [8.967, 1.231, 19.74], [8.937, 6.736, 12.783]]}, "structure_after_r2SCAN": {"cell_angstrom": [10.5, 10.5, 29.0], "elements": "O Si O O O Si Si Si Si O O Si O O O O Si O O O O O O Si O Si O O O O O Si O O O O Si O O Si O O Si O Si Si O O O Si Si Si Si O Si Si O Si O O O Si Si O O O O O O O O O O Hf O O O Hf Hf Hf O O O Hf O O O O Hf Hf Hf Hf O Hf Hf O O O O O Hf Hf O O O Hf Hf Hf O O O O O O O Hf O O O O O O O Hf O O Hf Hf Hf O O Hf O O O O Hf O O O O O O Hf O O O O O Ge O O O O Y O Y Y Y O Ge Y Y O O", "tags": "100111011111110000011000110101110111101010111000010100011101000001110001222211122121211111112122112221212221222211121112211212122111221122112212111111111111111111111", "positions_angstrom": [[5.483, 7.578, 11.901], [4.524, 10.298, 5.684], [1.972, 4.996, 6.23], [3.521, 0.202, 9.644], [4.605, 3.423, 10.156], [4.494, 3.054, 11.7], [3.104, 3.962, 6.8], [9.871, 6.084, 11.666], [5.916, 9.119, 12.354], [9.684, 7.001, 10.364], [7.324, 5.75, 14.947], [0.828, 9.294, 11.509], [4.631, 10.085, 11.999], [10.444, 2.814, 9.718], [4.598, 0.019, 7.322], [3.506, 0.895, 5.021], [0.924, 6.164, 6.695], [7.426, 4.479, 6.077], [9.435, 8.549, 8.394], [1.033, 5.805, 11.911], [7.185, 9.445, 11.419], [1.912, 10.171, 6.626], [0.801, 6.593, 8.264], [9.848, 1.529, 6.028], [1.003, 8.728, 9.984], [3.321, 4.815, 13.949], [3.828, 8.836, 5.46], [8.204, 1.19, 12.081], [4.62, 3.964, 6.133], [3.123, 6.475, 13.53], [5.0, 6.028, 9.766], [0.029, 7.689, 9.196], [3.237, 8.404, 7.979], [8.103, 3.394, 13.328], [4.633, 4.843, 14.843], [3.087, 7.292, 11.001], [3.412, 0.329, 11.262], [7.57, 10.186, 7.277], [7.055, 3.641, 17.913], [2.565, 8.672, 6.504], [9.819, 9.729, 11.79], [9.697, 3.078, 6.435], [7.499, 2.665, 12.065], [3.714, 4.27, 12.403], [4.643, 7.391, 10.516], [2.15, 1.126, 5.904], [9.974, 0.565, 7.342], [9.91, 5.659, 6.311], [6.497, 2.114, 6.664], [4.744, 4.6, 9.095], [7.138, 0.727, 6.094], [8.468, 10.386, 11.198], [8.919, 4.444, 6.783], [8.658, 4.427, 8.402], [4.135, 9.626, 8.607], [9.107, 3.679, 9.809], [5.057, 8.66, 9.566], [2.178, 6.928, 12.303], [6.092, 4.233, 8.279], [1.934, -0.079, 11.692], [2.488, 2.455, 6.8], [8.942, 10.105, 8.16], [6.124, 3.7, 6.736], [1.508, 7.546, 6.021], [8.492, 1.073, 5.249], [7.723, 3.128, 10.502], [8.649, 0.203, 9.627], [9.578, 4.612, 11.114], [3.309, 4.565, 8.266], [6.03, 0.002, 5.148], [0.724, 1.404, 5.171], [5.872, 2.529, 12.288], [3.899, 2.088, 22.048], [5.649, 3.205, 22.329], [0.402, 4.615, 21.847], [5.642, 4.576, 23.798], [2.139, 3.406, 20.223], [7.587, -0.328, 19.814], [7.527, 4.585, 19.673], [7.402, 0.622, 23.438], [7.4, 9.865, 21.856], [2.055, 0.723, 20.049], [2.148, 9.826, 23.81], [5.5, 2.246, 18.345], [7.396, 7.339, 22.039], [5.67, 8.764, 20.164], [2.168, 8.692, 20.157], [6.23, 1.404, 16.726], [2.391, 7.4, 18.442], [3.836, -0.384, 19.757], [10.729, 4.675, 19.654], [2.154, 2.11, 18.477], [3.887, 4.616, 21.847], [9.573, 1.793, 14.25], [9.153, 3.204, 22.332], [9.146, 4.579, 23.799], [1.927, 4.195, 14.277], [5.629, 3.728, 20.141], [9.154, 9.826, 23.808], [5.65, 9.827, 23.812], [5.647, 8.457, 22.339], [3.709, 4.704, 19.758], [3.896, 9.864, 21.855], [2.269, 9.527, 15.715], [0.402, 2.089, 22.05], [3.893, 5.867, 23.432], [2.15, 3.206, 22.335], [0.409, -0.486, 19.616], [0.401, 9.866, 21.851], [0.395, 7.34, 22.042], [5.653, 1.769, 23.858], [2.142, 7.019, 23.862], [9.104, 3.448, 20.167], [4.292, 6.339, 18.749], [5.969, 0.872, 19.732], [3.901, 0.62, 23.438], [8.762, 8.237, 15.368], [1.99, 6.633, 16.666], [7.138, 6.372, 18.665], [2.152, 1.769, 23.866], [5.647, 7.016, 23.86], [9.147, 5.982, 20.178], [0.288, 2.102, 12.722], [7.394, 5.869, 23.428], [0.36, 8.363, 18.152], [7.392, 4.615, 21.843], [5.685, 7.768, 18.348], [9.147, 8.457, 22.335], [0.401, 0.618, 23.439], [10.05, 5.747, 17.873], [3.809, 3.497, 18.187], [9.029, 7.268, 18.69], [7.403, 2.09, 22.045], [9.143, 7.019, 23.859], [7.518, 9.028, 18.101], [0.959, 0.449, 17.838], [2.145, 8.457, 22.336], [3.895, 7.34, 22.048], [3.867, 8.81, 18.23], [7.806, 1.11, 14.766], [2.146, 4.577, 23.809], [9.151, 1.77, 23.865], [9.171, 8.661, 20.214], [0.395, 5.871, 23.432], [0.7, 3.472, 18.132], [5.73, 8.032, 16.375], [3.88, 0.979, 18.294], [9.501, 3.215, 15.604], [10.378, 6.155, 14.96], [8.767, 6.646, 14.588], [2.11, 2.132, 16.281], [6.167, 8.991, 13.912], [10.506, 0.283, 15.178], [3.348, 1.897, 11.685], [0.612, 8.145, 15.831], [1.224, 8.192, 12.652], [7.084, 9.892, 15.874], [0.758, 4.507, 16.206], [1.17, 3.326, 11.511], [1.944, 5.874, 19.654], [1.498, 0.52, 16.114], [7.292, 3.208, 15.703], [5.463, 6.883, 14.683], [9.241, 0.631, 19.563], [8.926, 6.684, 12.788]]}, "run_times": ["melt and quench of 2 cells with the learned potential PET-MAD, 64 runs (165 atoms): 2,286 to 6,324 s each on 4 vCPUs (AMD EPYC, Intel Xeon).", "r²SCAN relaxation, 128 runs (165 atoms): 93 to 1,275 s each on 16 vCPUs (AMD EPYC, Intel Xeon).", "HSE06 single point, 4 runs (165 atoms): 415 to 929 s each on 16 vCPUs (AMD EPYC, Intel Xeon)."]}